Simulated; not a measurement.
{"formula": "Y2Cu4ZnGe3", "space_group": "P-4m2", "property": "plasma frequency and Fermi velocity", "method": {"name": "r²SCAN", "program": "The DFT code and BoltzTraP2 26.3.1", "known_error": "In our tests on 28 metals, its plasma frequencies missed the measured ones by 13% in the median and were mostly too high, most of all in the magnets Fe and FeSn, at 1.7 and 2.6 times the measured."}, "notes": ["BoltzTraP2 interpolated the bands from 315 irreducible k-points. The sums over the Fermi surface are at 300 K, without spin–orbit coupling. The plasma frequency is Drude's, unscreened. All electrons are taken to have one mean free path λ, which isn't calculated. Correlations that make electrons heavier are left out."], "structure": {"cell": {"a": 4.028, "c": 10.188}, "sites": [["Y", "2g", 0, 0.5, 0.245], ["Cu", "1a", 0, 0, 0], ["Cu", "1b", 0.5, 0.5, 0], ["Cu", "2g", 0, 0.5, 0.6353], ["Zn", "1c", 0.5, 0.5, 0.5], ["Ge", "1d", 0, 0, 0.5], ["Ge", "2g", 0, 0.5, 0.8651]], "relaxed_in": "r²SCAN", "starting_structure": "a calculated one from the Alexandria database"}, "values": {"plasma_frequency_eV": 4.94, "rms_fermi_velocity_1e5_m_per_s": 7.19, "resistivity_times_mean_free_path_1e-16_ohm_m2": 15.3, "lowest_plasma_frequency_eV": 4.4, "highest_plasma_frequency_eV": 5.19, "resistivity_times_mean_free_path_along_best_axis_1e-16_ohm_m2": 13.5, "resistivity_times_mean_free_path_along_worst_axis_1e-16_ohm_m2": 20.9}, "ground_state": {"method": "r²SCAN", "program": "dft", "energy_above_hull_meV_per_atom": 18, "magnetic_order": "none"}, "notes_on_the_results": {"notes": ["The plasma frequency is 5.19 eV in the ab plane and 4.40 along c, with a root mean square of 4.94. On their own k-mesh, these sums have 0.30 states per eV and atom at the Fermi level.", "The resistivity times λ is 13.5 × 10⁻¹⁶ Ω m² in the ab plane and 20.9 along c, with a harmonic mean of 15.3."]}, "run_times": {"this_property": ["r²SCAN single point with band energies (10 atoms, 256 k-points, bands at 56 k-points): 24 s on 4 vCPUs (AMD EPYC).", "r²SCAN single point with band energies, 4 runs (10 atoms, 256 k-points): from 9 s (bands at 135 k-points) to 31 s (bands at 320 k-points) on 16 vCPUs, summing to 85 s.", "BoltzTraP2, band interpolation and Boltzmann transport, 3 runs (10 atoms, 5 bands): from 8 s (315 irreducible k-points) to 9 s (135 irreducible k-points) on 4 vCPUs (AMD EPYC), summing to 26 s.", "Together these used 26 vCPU-minutes."]}}